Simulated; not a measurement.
{"title": "AsHC(CH₃)₃* → AsH₂* + CH₂C(CH₃)₂(g), at the two atoms of one dimer (Ge–AsHC(CH₃)₃ and Ge–H) on otherwise H-covered Ge(001)-2×1", "sort": "β-hydride elimination", "process": "epitaxy on Ge from the vapour, or its doping, pretreatment or contamination", "equation": "AsHC(CH₃)₃* → AsH₂* + CH₂C(CH₃)₂(g)", "surface": "H-covered Ge(001)-2×1: rows of dimers, eight to a cell. Each dangling bond bears H, except at the reacting site. The site is the two atoms of one dimer (Ge and Ge), of which the first bears AsHC(CH₃)₃ and the second H. In the equation, * marks a group on the surface.", "series": [{"series": "β-hydride elimination, as the crystal changes (reaction: AsHC(CH₃)₃* → AsH₂* + CH₂C(CH₃)₂(g); face: (001)-2×1; cover of the other sites: H; site: the two atoms of one dimer; other atom's group: H)", "what_changes": "the crystal", "here": "Ge, at the two atoms of one dimer (Ge–AsHC(CH₃)₃ and Ge–H)"}, {"series": "β-hydride elimination, as the reaction changes (crystal: Ge; face: (001)-2×1; cover of the other sites: H; site: the two atoms of one dimer; other atom's group: H)", "what_changes": "the reaction", "here": "AsHC(CH₃)₃* → AsH₂* + CH₂C(CH₃)₂(g), at the two atoms of one dimer (Ge–AsHC(CH₃)₃ and Ge–H)"}], "method": {"slab": "The slab has 7 atomic layers, and was built at the bulk's r²SCAN+rVV10 lattice constants. Its lowest two layers are held, as is the underside's ending of H. The top's reconstruction and cover were chosen, and weren't tested against others. For this record DFT relaxed all but the 64 held atoms of the slab's 174 (Ge₁₁₂AsC₄H₅₇), in a periodic cell of 16.00 by 16.00 Å at 90° (2.56 nm²) that is 27.5 Å high.", "dft": "Plane-wave PAW DFT in our DFT code, with a cutoff of 510 eV (around which the plane waves fade out), the single k-point (0.25, 0.25), Gaussian smearing of 0.02 eV and a dipole correction. Each gas is one molecule in a box, at the same cutoff. Structures were converged on r²SCAN+rVV10's own forces, to 0.03 eV/Å unless a doubt says otherwise, by our optimiser, in which a learned potential only chooses the next point. Each energy is then a single point with a search for lower electronic states, magnetic ones included. The values in HSE06-D3(BJ), rev-vdW-DF2 and RPBE are such single points on r²SCAN+rVV10's structures, and not those methods' own minima or saddles. RPBE has no dispersion term, so can put a state that dispersion binds, as it does a large adsorbed molecule, far too high.", "search": "Paths were searched with the potential PET-MAD (PET-MAD-S 1.6, learned from r²SCAN without spin), with D3(BJ) added. From 3 choices of reacting atoms it relaxed 128 poses with the bonds half made, tried to climb from 21 of them to saddles, and drove the bonds from 10 other starts, and found 5 paths, repeats included. 3 of the lowest paths were then tried in DFT. The record gives one that runs downhill from the gas if there is one, and otherwise the lowest, preferring those without side reactions. Each saddle has a negative curvature in DFT, and was followed down on both sides. A lower path, or another reaction altogether, may exist.", "clusters": "A value “on a cluster” is the slab's in HSE06-D3(BJ), plus the named method's less HSE06-D3(BJ)'s on C4H13AsGe, which is cut from each structure around the reacting atoms, with H on its 3 cut bonds. A gas is its own cluster. Those runs are our DFT code's, all-electron and scalar-relativistic, with the functionals in x2c-TZVPPall with added diffuse functions, and with no counterpoise correction. CCSD(T) is on restricted Hartree–Fock orbitals, with a frozen core and frozen natural orbitals, in x2c-TZVPPall, and MP2 adds the step to x2c-QZVPPall with diffuse functions, without extrapolating. Whatever the cluster leaves out, such as most of a molecule's binding by dispersion, stays the hybrid's. As a test of the cut, the change from r²SCAN+rVV10 to HSE06-D3(BJ) in the reaction energy differs by 0.03 eV between cluster and slab, or 3% of that value.", "zero_point_terms": "They are harmonic, from the vibrations of 16 atoms at and around the reacting bonds, with all the others held. Each is for r²SCAN+rVV10's own states, and needn't suit a method whose value is between others.", "warnings": "The optimiser's points go through the program's interface for dynamics, which can warn of a trajectory's energy whenever the search jumps to an unrelated structure. A real change of electronic state at a given structure shows against its single point, and is then listed as a doubt."}, "known_errors": ["Too few measurements were found to check this sort of step. Against 2 barriers to ethylene's leaving from ethyl groups on Si(001), with and without Ge, with zero-point terms added and the lowest of our mechanisms for each, r²SCAN+rVV10 was off by 0.06 eV on average (3% of their mean size), and too high in 1. On the same structures the error was 0.17 eV (9%) in HSE06-D3(BJ), 0.16 eV (8%) in rev-vdW-DF2, 0.59 eV (31%) in RPBE. Both references rest on desorption peaks with an assumed prefactor, and are uncertain by about 15%.", "In 94 random steps of this kind, a second search with two to four times the tries found a path more than 0.1 eV lower, or one with no barrier, in 6, where barriers averaged 1.0 eV. Six slower ones hadn't ended, and neither search can find a mechanism that wasn't among its routes.", "On our structures, mostly of non-metals, VASP's single points repeated 133 of r²SCAN+rVV10's barriers to 0.008 eV on average (1% of their mean size), and 159 reaction energies to 0.012 eV (1%). A finer k-mesh moved such values by under 0.01 eV on average (under 1%), and by 0.17 eV at most.", "Energies are electronic ones, extrapolated to no smearing, with no zero-point, thermal or entropy terms and no spin–orbit coupling. They hold for this slab and coverage, and the slab's size wasn't varied for this case."], "doubts": ["Some of these results are doubtful; see the notes after them."], "reacting_bonds": {"site_and_mechanism": "the group's β H atom goes to the As atom that bore the alkyl", "bonds_to_form": ["H164–As160"], "bonds_to_break": ["C162–H164", "As160–C161"], "bonds_free_to_break_or_stay": ["As160–C162"]}, "outcome": "One saddle was found on the path.", "values": [{"quantity": "barrier, for a part of the step", "definition": "The energy of the saddle less that of the surface before the step. The path itself starts 0.06 eV above the latter, and no barrier between those two was calculated.", "eV": {"r²SCAN+rVV10": 2.18, "CCSD(T) on a cluster": null, "HSE06-D3(BJ)": 2.3, "rev-vdW-DF2": 2.24, "RPBE": 1.76, "ωB97M-V on a cluster": null}, "agreement": "The slab's 3 methods with dispersion span 0.12 eV, or 6% of r²SCAN+rVV10's value.", "zero_point_term_to_add_eV": {"r²SCAN+rVV10": -0.2}}, {"quantity": "reverse barrier, for a part of the step", "definition": "The energy of the saddle less that of the path's end.", "eV": {"r²SCAN+rVV10": 1.19, "CCSD(T) on a cluster": null, "HSE06-D3(BJ)": 1.3, "rev-vdW-DF2": 1.35, "RPBE": 1.32, "ωB97M-V on a cluster": null}, "agreement": "The slab's 3 methods with dispersion span 0.16 eV, or 13% of r²SCAN+rVV10's value.", "zero_point_term_to_add_eV": {"r²SCAN+rVV10": -0.05}}, {"quantity": "reaction energy", "definition": "The energy of the products apart less that of the surface before the step. It's negative where the step releases energy. The surface after was relaxed from this path's end, and may not be in its lowest form.", "eV": {"r²SCAN+rVV10": 1.2, "CCSD(T) on a cluster": 1.22, "HSE06-D3(BJ)": 1.27, "rev-vdW-DF2": 1.08, "RPBE": 0.26, "ωB97M-V on a cluster": 1.2}, "agreement": "The slab's 3 methods with dispersion agree on the sign, and span 0.19 eV, or 16% of r²SCAN+rVV10's value. RPBE, without dispersion, has the same sign as r²SCAN+rVV10.", "zero_point_term_to_add_eV": {"r²SCAN+rVV10": -0.19}}, {"quantity": "reaction energy before anything leaves", "definition": "The energy of the path's end less that of the surface before the step.", "eV": {"r²SCAN+rVV10": 0.99, "CCSD(T) on a cluster": 0.96, "HSE06-D3(BJ)": 1.0, "rev-vdW-DF2": 0.89, "RPBE": 0.44, "ωB97M-V on a cluster": 0.94}, "agreement": "The slab's 3 methods with dispersion agree on the sign, and span 0.11 eV, or 11% of r²SCAN+rVV10's value. RPBE, without dispersion, has the same sign as r²SCAN+rVV10.", "zero_point_term_to_add_eV": {"r²SCAN+rVV10": -0.15}}, {"quantity": "desorption energy of what leaves", "definition": "The energy of the products apart less that of the path's end. It includes the surface's relaxation afterwards, and no barrier to it was searched for.", "eV": {"r²SCAN+rVV10": 0.22, "CCSD(T) on a cluster": 0.25, "HSE06-D3(BJ)": 0.27, "rev-vdW-DF2": 0.19, "RPBE": -0.19, "ωB97M-V on a cluster": 0.26}, "agreement": "The slab's 3 methods with dispersion agree on the sign, and span 0.08 eV, or 36% of r²SCAN+rVV10's value. RPBE, without dispersion, has the opposite sign to r²SCAN+rVV10.", "zero_point_term_to_add_eV": {"r²SCAN+rVV10": -0.03}}], "notes": ["Where two minima follow each other on the path, the saddle between them wasn't located. They can differ in conformation or in bonding.", "The first search's path had its top at +2.18 eV from the surface before the step in r²SCAN+rVV10, and a saddle at which none of the step's bonds was clearly changing. So the search was repeated from another seed. That gave a path whose saddles and end reach +2.21 eV, and whose last energy, with any further reactions, is +1.20 eV. It was less sound or not clearly better, so this record gives the first. The first's last energy is +1.20 eV.", "No rate is given, since the barrier or the vibrations that were calculated don't support one.", "CCSD(T) on a cluster gave no energy for the saddle. A closed shell or a doublet on the cluster can't stand for the slab's spin.", "rev-vdW-DF2's values are less sure, since the program warned of the saddle (misaligned moment).", "RPBE's values are less sure, since the program warned of the saddle (misaligned moment).", "ωB97M-V on a cluster gave no energy for the saddle. A closed shell or a doublet on the cluster can't stand for the slab's spin."], "states": {"about": "All of these are r²SCAN+rVV10's, unless a key names another method. An atom's number is its place in the cell, and a bonded neighbour is any atom within about 1.3 times the sum of the covalent radii, which at a saddle can be a mere contact. Energies count from the surface before the step, with any arriving gas far away. An imaginary wavenumber is from DFT's curvature along a direction that the optimiser's model gave, so its size is a lower limit. Stiff vibrations are the harmonic ones above 1300 cm⁻¹, of the atoms around the reacting bonds alone. Bader's charges are left out where their basins were doubtful, and on a slab with covalent bonds between like atoms, where their signs can mislead. Löwdin's are on another scale, and are too positive by the electrons that their orbitals miss, as their mean shows. Atoms' moments are Hirshfeld's. A slab's gap and edges are those of the whole thin slab at its k-points, surface states and underside included, so they aren't the material's own. Those points omit Γ, so they can overstate even the slab's gap, and serve only to compare states. Where a molecule has no bound empty level, its LUMO is a state of its box. The dipole is the whole cell's, and is positive where its positive end is on top.", "in_order": [{"state": "the surface before the step", "is": "a minimum", "energy_eV": 0.0, "lengths_Å": {"H164–As160": 3.02, "C162–H164": 1.09, "As160–C161": 2.01, "As160–C162": 2.83}, "bonded_neighbours_Å": {"As160": "H174 1.53, C161 2.01, Ge11 2.44", "C161": "C170 1.52, C166 1.53, C162 1.53, As160 2.01", "C162": "H165 1.09, H164 1.09, H163 1.10, C161 1.53", "H164": "C162 1.09"}, "loewdin_charges_e": {"As160": 0.17, "C161": -0.02, "C162": -0.46, "H164": 0.2, "mean of all atoms": 0.03}, "gap_eV": {"r²SCAN+rVV10": 1.78, "HSE06-D3(BJ)": 2.17}, "band_edges_from_the_vacuum_eV": {"r²SCAN+rVV10": {"highest_filled": -5.02, "lowest_empty": -3.24}, "HSE06-D3(BJ)": {"highest_filled": -5.2, "lowest_empty": -3.02}}, "dipole_e_Å": 0.33}, {"state": "the path's start", "is": "a minimum", "energy_eV": 0.06, "lengths_Å": {"H164–As160": 2.97, "C162–H164": 1.09, "As160–C161": 2.02, "As160–C162": 2.83}}, {"state": "the saddle", "is": "a saddle", "energy_eV": 2.18, "lengths_Å": {"H164–As160": 3.12, "C162–H164": 1.1, "As160–C161": 3.69, "As160–C162": 3.79}, "angles_deg": {"C162–H164–As160": 120, "C161–As160–H164": 36, "C162–As160–H164": 15}, "imaginary_wavenumber_per_cm": 703, "bonded_neighbours_Å": {"As160": "H174 1.53, Ge11 2.41", "C161": "C170 1.48, C162 1.49, C166 1.49", "C162": "H163 1.09, H165 1.10, H164 1.10, C161 1.49", "H164": "C162 1.10"}, "loewdin_charges_e": {"As160": 0.01, "C161": 0.08, "C162": -0.46, "H164": 0.19, "mean of all atoms": 0.03}, "moments_muB": {"cell": 2.0, "As160": 0.77, "C161": 0.61}, "gap_eV": {"r²SCAN+rVV10": 0.11, "HSE06-D3(BJ)": 0.82}, "dipole_e_Å": 0.24}, {"state": "intermediate 1", "is": "a minimum", "energy_eV": 1.0, "lengths_Å": {"H164–As160": 3.26, "C162–H164": 1.09, "As160–C161": 4.13, "As160–C162": 4.05}, "other_bonds_since_the_reactants": "As160–H168 formed, and C166–H168 parted"}, {"state": "the path's end", "is": "a minimum", "energy_eV": 0.99, "lengths_Å": {"H164–As160": 1.52, "C162–H164": 3.35, "As160–C161": 3.67, "As160–C162": 3.98}, "bonded_neighbours_Å": {"As160": "H164 1.52, H174 1.52, Ge11 2.45", "C161": "C162 1.33, C170 1.50, C166 1.50", "C162": "H165 1.08, H163 1.08, C161 1.33", "H164": "As160 1.52"}, "loewdin_charges_e": {"As160": 0.05, "C161": 0.1, "C162": -0.35, "H164": 0.02, "mean of all atoms": 0.03}, "gap_eV": {"r²SCAN+rVV10": 1.77, "HSE06-D3(BJ)": 2.16}, "dipole_e_Å": 0.17}, {"state": "the surface after the step", "is": "a minimum", "lengths_Å": {"H164–As160": 1.52}, "stiff_vibrations_per_cm": [2152, 2169], "bonded_neighbours_Å": {"As160": "H164 1.52, H174 1.52, Ge11 2.44", "H164": "As160 1.52"}, "loewdin_charges_e": {"As160": 0.04, "H164": 0.02, "mean of all atoms": 0.03}, "gap_eV": {"r²SCAN+rVV10": 1.78, "HSE06-D3(BJ)": 2.17}, "band_edges_from_the_vacuum_eV": {"r²SCAN+rVV10": {"highest_filled": -5.13, "lowest_empty": -3.35}, "HSE06-D3(BJ)": {"highest_filled": -5.3, "lowest_empty": -3.13}}, "dipole_e_Å": 0.18}, {"state": "the leaving gas", "is": "a molecule of C₄H₈", "bonded_neighbours_Å": {"C161": "C162 1.33, C170 1.50, C166 1.50", "C162": "H163 1.08, H165 1.08, C161 1.33"}, "loewdin_charges_e": {"C161": 0.1, "C162": -0.36, "mean of all atoms": 0.04}, "homo_lumo_gap_eV": {"r²SCAN+rVV10": 5.79, "HSE06-D3(BJ)": 6.18}}]}, "structures": {"about": "Positions in Å of the reacting groups and the atoms that hold them, with the vacuum along +z. The slab is periodic in its plane, so two bonded atoms may be printed a cell apart. The minima and saddles are r²SCAN+rVV10's.", "the path's start": "Ge11 8.72 8.00 15.37; As160 7.39 7.87 17.43; C161 8.72 8.24 18.91; C162 7.87 8.40 20.17; H163 7.20 9.25 20.10; H164 7.27 7.51 20.38; H165 8.53 8.56 21.04; C166 9.61 7.00 19.03; H167 9.03 6.10 19.22; H168 10.20 6.85 18.12; H169 10.31 7.13 19.86; C170 9.54 9.49 18.67; H171 8.90 10.38 18.59; H172 10.24 9.65 19.50; H173 10.13 9.43 17.75; H174 6.95 9.33 17.31", "the saddle": "Ge11 8.71 8.00 15.35; As160 7.63 7.85 17.49; C161 10.24 9.16 19.75; C162 9.07 9.40 20.64; H163 8.68 10.41 20.53; H164 8.24 8.70 20.43; H165 9.33 9.24 21.69; C166 10.90 7.82 19.79; H167 10.86 7.39 20.79; H168 10.41 7.10 19.11; H169 11.95 7.88 19.47; C170 10.62 10.14 18.70; H171 10.32 11.15 18.96; H172 11.70 10.13 18.52; H173 10.16 9.92 17.72; H174 7.65 9.36 17.67", "the path's end": "Ge11 8.73 8.00 15.35; As160 7.78 7.82 17.60; C161 10.02 9.49 19.99; C162 9.02 9.84 20.79; H163 8.52 10.79 20.69; H164 7.69 9.32 17.76; H165 8.67 9.18 21.58; C166 10.72 8.17 20.10; H167 10.33 7.57 20.93; H168 10.61 7.59 19.18; H169 11.80 8.32 20.25; C170 10.50 10.38 18.89; H171 9.96 11.32 18.85; H172 11.57 10.59 19.00; H173 10.39 9.89 17.91; H174 6.38 7.75 17.00"}, "notes_on_the_results": {"doubts": ["C162–H164 parted between intermediate 1 and the path's end, where no saddle was located, so the saddles given are those of other parts of the step.", "The total spin changes between the path's start and the saddle. The crossing between the spin states wasn't calculated, and may lie higher or slow the step.", "The total spin changes between the saddle and intermediate 1. The crossing between the spin states wasn't calculated, and may lie higher or slow the step.", "At the saddle none of the step's own bonds is clearly forming or breaking: each is either well beyond a bond's length or little changed by the unstable mode, in which C161 moves most. So it's either a very loose saddle or that of another motion on the way, such as a group's turning. Values that rest on it are this path's, and a better path may lie lower."]}, "run_times": ["relaxations with the learned potential PET-MAD and D3(BJ) (174 atoms): 74 s on 8 vCPUs (AMD EPYC).", "search for the step's paths with the learned potential PET-MAD and D3(BJ), 2 runs (174 atoms): 5,687 to 8,095 s each on 16 vCPUs (AMD EPYC).", "r²SCAN+rVV10 relaxation in our DFT code, with the learned potential PET-MAD choosing the steps, 4 runs (162 to 174 atoms): 266 to 659 s each on 16 vCPUs (AMD EPYC, AMD EPYC 9755, Intel Xeon).", "r²SCAN+rVV10 single point in our DFT code, with a search for lower electronic states, 14 runs (162 to 174 atoms): 288 to 1,807 s each on 16 vCPUs (AMD EPYC, AMD EPYC 9755, Intel Xeon, Intel Xeon 6975P-C).", "r²SCAN+rVV10 search for saddles and their ends in our DFT code, with the learned potential PET-MAD choosing the steps, 3 runs (174 atoms): 9,598 to 54,939 s each on 16 vCPUs (AMD EPYC, Intel Xeon).", "r²SCAN+rVV10 relaxation of a molecule in our DFT code, with the learned potential PET-MAD choosing the steps, 2 runs (12 atoms): 37 to 54 s each on 8 vCPUs (AMD EPYC 9755, Intel Xeon).", "r²SCAN+rVV10 single point of a molecule in our DFT code, with a search for lower electronic states, 2 runs (12 atoms): 56 to 130 s each on 8 vCPUs (AMD EPYC 9755, Intel Xeon).", "rev-vdW-DF2 single point of a molecule in our DFT code, with a search for lower electronic states, 2 runs (12 atoms): 26 to 33 s each on 8 vCPUs (AMD EPYC 9755, Intel Xeon).", "RPBE single point of a molecule in our DFT code, with a search for lower electronic states, 2 runs (12 atoms): 12 to 17 s each on 8 vCPUs (AMD EPYC 9755, Intel Xeon).", "HSE06-D3(BJ) single point of a molecule in our DFT code, with a search for lower electronic states, 2 runs (12 atoms): 28 to 38 s each on 8 vCPUs (AMD EPYC 9755, Intel Xeon).", "rev-vdW-DF2 single point in our DFT code, with a search for lower electronic states, 2 runs (174 atoms): 508 to 698 s each on 16 vCPUs (AMD EPYC 9755, Intel Xeon).", "RPBE single point in our DFT code, with a search for lower electronic states, 2 runs (174 atoms): 385 to 572 s each on 16 vCPUs (AMD EPYC 9755).", "HSE06-D3(BJ) single point in our DFT code, with a search for lower electronic states, 2 runs (174 atoms): 44 to 46 s each on one H100.", "rev-vdW-DF2 single points on 3 structures in our DFT code, with a search for lower electronic states (174 atoms): 1,301 s on 16 vCPUs (Intel Xeon).", "RPBE single points on 3 structures in our DFT code, with a search for lower electronic states (174 atoms): 1,006 s on 16 vCPUs (AMD EPYC).", "HSE06-D3(BJ) single points on 3 structures in our DFT code, with a search for lower electronic states, 2 runs (174 atoms): 148 to 153 s each on one H100.", "r²SCAN+rVV10 force constants by finite differences in our DFT code, 8 runs (162 to 174 atoms): 679 to 47,924 s each on 16 vCPUs (AMD EPYC, AMD EPYC 9755, Intel Xeon, Intel Xeon 6975P-C).", "r²SCAN+rVV10 force constants by finite differences in our DFT code, 2 runs (12 atoms): 387 to 514 s each on 8 vCPUs (AMD EPYC 9755, Intel Xeon).", "r²SCAN+rVV10 search for saddles and their ends in our DFT code, with the learned potential PET-MAD choosing the steps (174 atoms): 47,470 s on 32 vCPUs (AMD EPYC).", "ωB97M-V single point of a molecule in our DFT code, with a search for lower electronic states (12 atoms): 120 s on 8 vCPUs (AMD EPYC 9755).", "ωB97M-V single point in our DFT code, with a search for lower electronic states (174 atoms): 152 s on one H100.", "rev-vdW-DF2 single points on 3 structures in our DFT code, with a search for lower electronic states (174 atoms): 1,797 s on 32 vCPUs (AMD EPYC 9755).", "RPBE single points on 3 structures in our DFT code, with a search for lower electronic states (174 atoms): 1,095 s on 32 vCPUs (AMD EPYC 9755).", "ωB97M-V single points on 3 structures in our DFT code, with a search for lower electronic states (174 atoms): 531 s on one H100.", "single points of a molecule or a capped cluster in HSE06-D3(BJ), ωB97M-V, r²SCAN+rVV10, in a triple-zeta basis, in our DFT code, 4 runs (7 to 19 atoms): 7 to 25 s each on 8 vCPUs (AMD EPYC 9755).", "CCSD(T) of a molecule or a capped cluster in a triple-zeta basis, with MP2 in a quadruple-zeta one, in our DFT code, 2 runs (19 atoms): 124 to 167 s each on 16 vCPUs (AMD EPYC 9755, Intel Xeon Platinum 8488C).", "CCSD(T) of a molecule or a capped cluster in a triple-zeta basis, with MP2 in a quadruple-zeta one, in our DFT code, 2 runs (7 to 12 atoms): 29 to 61 s each on 8 vCPUs (AMD EPYC 9755)."]}